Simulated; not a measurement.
{"formula": "CdP4", "space_group": "P2_1/c", "property": "the band gap in LAK, TASK, mTASK or HLE17, semilocal stand-ins for a hybrid", "method": {"name": "a meta-GGA made for gaps, starting from the crystal as relaxed in r²SCAN", "program": "VASP 6.6.1", "settings": {"functional": "mTASK"}, "run_in": "mTASK", "in_general": "Each meta-GGA is self-consistent on the ground state's structure and magnetic order, without spin–orbit coupling. Against measured gaps, our mean signed errors for s–p semiconductors and for insulators over 4.5 eV were: TASK +0.1 and −0.5 eV, mTASK +0.4 and +0.5, LAK −0.2 and −2.4, HLE17 −0.3 and −1.7, and r²SCAN −0.6 and −2.5. All were low for oxides with empty d shells, and TASK averaged −0.7 in oxides and fluorides. VASP gives the levels, and our own scripts find the band edges. Any check in GPAW calls Libxc through a wrapper of our own for LAK and HLE17, and makes some of its PAW files afresh."}, "values": {"band_gap_in_mTASK_in_eV": 1.21, "excess_of_the_least_direct_gap_over_the_band_gap_in_mTASK_in_eV": 0.18}, "structure": {"cell": {"a": 5.29, "b": 5.176, "c": 7.662, "beta": 99.48}, "sites": [["Cd", "2a", 0, 0, 0], ["P", "4e", 0.2622, 0.2104, 0.7517], ["P", "4e", 0.3995, 0.602, 0.1002]], "relaxed_in": "r²SCAN", "starting_structure": "a measured one from the Crystallography Open Database"}, "notes_on_the_results": {"notes": ["Band gap in mTASK, by VASP, on the structure that r²SCAN gave: 1.21 eV, indirect, from Γ to a point near k = (0.09, 0, −0.21). At their nearest, the two edges' k-points lie 0.19 Å⁻¹ apart. The least direct gap is 1.39 eV, at a point near k = (0.04, 0, −0.02). Here k is in the reciprocal axes of the conventional cell.", "Band gap in r²SCAN itself, by our DFT code in the ground state: 0.62 eV, indirect, from Γ to a point near k = (0.11, 0, −0.21)."]}, "run_times": {"this_calculation": ["VASP, mTASK ground state and band-edge search (10 atoms, 90 k-points): 7.5 min on 16 vCPUs (AMD EPYC)."]}}